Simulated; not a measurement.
{"formula": "Ni2ZrGa", "space_group": "P6_3/mmc", "property": "plasma frequency and Fermi velocity", "method": {"name": "r²SCAN", "program": "The DFT code and BoltzTraP2 26.3.1", "known_error": "In our tests on 28 metals, its plasma frequencies missed the measured ones by 13% in the median and were mostly too high, most of all in the magnets Fe and FeSn, at 1.7 and 2.6 times the measured."}, "notes": ["BoltzTraP2 interpolated the bands from 150 irreducible k-points. The sums over the Fermi surface are at 300 K, without spin–orbit coupling. The plasma frequency is Drude's, unscreened. All electrons are taken to have one mean free path λ, which isn't calculated. Correlations that make electrons heavier are left out."], "structure": {"cell": {"a": 4.061, "c": 8.049}, "sites": [["Ni", "4f", "1/3", "2/3", 0.584], ["Zr", "2c", "1/3", "2/3", 0.25], ["Ga", "2a", 0, 0, 0]], "relaxed_in": "r²SCAN", "starting_structure": "a calculated one from the Open Quantum Materials Database"}, "values": {"plasma_frequency_eV": 4.43, "rms_fermi_velocity_1e5_m_per_s": 4.12, "resistivity_times_mean_free_path_1e-16_ohm_m2": 11.0, "lowest_plasma_frequency_eV": 3.74, "highest_plasma_frequency_eV": 4.74, "resistivity_times_mean_free_path_along_best_axis_1e-16_ohm_m2": 9.78, "resistivity_times_mean_free_path_along_worst_axis_1e-16_ohm_m2": 14.9}, "ground_state": {"method": "r²SCAN", "program": "dft", "energy_above_hull_meV_per_atom": 0, "magnetic_order": "none"}, "notes_on_the_results": {"notes": ["The plasma frequency is 4.74 eV in the ab plane and 3.74 along c, with a root mean square of 4.43. On their own k-mesh, these sums have 0.64 states per eV and atom at the Fermi level.", "The resistivity times λ is 9.78 × 10⁻¹⁶ Ω m² in the ab plane and 14.9 along c, with a harmonic mean of 11.0."]}, "run_times": {"this_property": ["r²SCAN single point with band energies, 2 runs (8 atoms, 500 k-points): 14 s (bands at 76 k-points) and 17 s (bands at 150 k-points) on 4 vCPUs (AMD EPYC).", "r²SCAN single point with band energies (8 atoms, 500 k-points, bands at 320 k-points): 14 s on 16 vCPUs (AMD EPYC).", "BoltzTraP2, band interpolation and Boltzmann transport, 2 runs (8 atoms, 6 bands): 5 s (76 irreducible k-points) and 5 s (150 irreducible k-points) on 4 vCPUs (AMD EPYC).", "Together these used 6.5 vCPU-minutes."]}}